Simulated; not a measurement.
{"formula": "Cs4(HSeO4)2(H3AsO4)(SeO4)", "space_group": "P2_1", "property": "orbital make-up of the electronic states", "method": {"name": "r²SCAN, with Löwdin's projections of the states", "program": "our DFT code", "known_error": "In our tests on 61 crystals, our DFT code and VASP agreed within 0.05 eV on a centre and 1 point on a share nine times in ten, but another choice of orbitals often changes a share by 10 to 60% of itself, and typically moves a centre by 0.1 eV, or by 0.3 for an early metal's d and 0.7 for a metal's p."}, "notes": ["Our DFT code projects the states on free atoms' orbitals, made orthogonal by Löwdin's method, and our own script averages over energy, so counts and shares are approximate.", "A shell's centre is the mean energy of the middle 80% of its filled states, over all its element's atoms, and its marks are the means around their 10% and 90% points. Its count includes its share of the bonds, so a formally empty shell has one too.", "What a shell has below the lowest energy that is counted, as in the 2s bands of N, O and F, is left out, so its count can be short.", "Energies are from the valence-band top, and states are counted down to −12 eV, or −17 for Cs 5p and As 4s. A shell may have gaps between its marks, so its centre is a mean and needn't be a level. Weight in a distant band can pull a mark far out, and the centre too.", "The shares of the highest filled and the lowest empty state are means over any states that are degenerate with them. Those within 0.3 eV can differ, since a flatter band nearby can outweigh that state.", "The empty d shell of Cs isn't projected on, so the other atoms' shares take in part of that weight.", "These states are calculated without spin–orbit coupling, which would split Cs 5p and Se 4p.", "The remaining notes are on the crystal's structure and ground state.", "The gap in r²SCAN is typically 20 to 30% too narrow, by our tests."], "caution": "Some of these results are doubtful; see the notes after them.", "structure": {"cell": {"a": 5.938, "b": 13.9, "c": 11.968, "beta": 96.19}, "sites": [["Cs", "2a", 0.2058, 0, 0.4074], ["Cs", "2a", 0.2231, 0.2565, 0.1364], ["Cs", "2a", 0.2835, 0.0174, 0.8626], ["Cs", "2a", 0.2924, 0.2786, 0.5841], ["H", "2a", 0.1297, 0.6782, 0.3231], ["H", "2a", 0.1096, 0.9192, 0.0887], ["H", "2a", 0.2301, 0.6428, 0.0203], ["H", "2a", 0.3678, 0.6028, 0.6838], ["H", "2a", 0.404, 0.3257, 0.8924], ["As", "2a", 0.2533, 0.7696, 0.1426], ["Se", "2a", 0.2251, 0.7544, 0.6487], ["Se", "2a", 0.2468, 0.5099, 0.8683], ["Se", "2a", 0.2723, 0.5262, 0.3579], ["O", "2a", 0.0207, 0.2014, 0.3574], ["O", "2a", 0.0324, 0.0153, 0.1331], ["O", "2a", 0.0666, 0.6174, 0.3537], ["O", "2a", 0.1431, 0.6648, 0.0853], ["O", "2a", 0.184, 0.7831, 0.2708], ["O", "2a", 0.1574, 0.858, 0.0499], ["O", "2a", 0.2063, 0.4606, 0.2468], ["O", "2a", 0.2448, 0.4719, 0.4755], ["O", "2a", 0.2858, 0.8133, 0.7653], ["O", "2a", 0.2643, 0.8146, 0.5365], ["O", "2a", 0.3411, 0.4182, 0.9475], ["O", "2a", 0.3152, 0.4974, 0.7394], ["O", "2a", 0.3593, 0.6097, 0.9243], ["O", "2a", 0.4279, 0.6622, 0.6493], ["O", "2a", 0.4589, 0.2612, 0.8641], ["O", "2a", 0.4851, 0.0808, 0.6441]], "relaxed_in": "r²SCAN", "starting_structure": "a calculated one from the Materials Project"}, "values": {"filled_shells": {"Cs 5p": {"electrons_per_atom": 6.0, "centre_eV": -5.48, "lower_mark_eV": -5.8, "upper_mark_eV": -4.6}, "H 1s": {"electrons_per_atom": 0.4, "centre_eV": -6.97, "lower_mark_eV": -9.7, "upper_mark_eV": -3.6}, "As 4s": {"electrons_per_atom": 0.6, "centre_eV": -9.36, "lower_mark_eV": -9.9, "upper_mark_eV": -6.2}, "As 4p": {"electrons_per_atom": 1.3, "centre_eV": -5.21, "lower_mark_eV": -7.3, "upper_mark_eV": -2.7}, "Se 4p": {"electrons_per_atom": 1.5, "centre_eV": -4.91, "lower_mark_eV": -6.8, "upper_mark_eV": -3.1}, "O 2p": {"electrons_per_atom": 4.9, "centre_eV": -2.2, "lower_mark_eV": -6.4, "upper_mark_eV": -0.3}}, "shares_within_0.3_eV_of_the_valence_band_top_percent": {"O 2p": 98, "the rest": 2}, "shares_within_0.3_eV_of_the_conduction_band_bottom_percent": {"O 2p": 27, "As 4s": 6, "H 1s": 4, "the rest": 62}, "shares_of_the_highest_filled_state_percent": {"O 2p": 98, "the rest": 2}, "shares_of_the_lowest_empty_state_percent": {"O 2p": 25, "As 4s": 5, "H 1s": 4, "the rest": 66}}, "ground_state": {"method": "r²SCAN", "program": "our DFT code", "energy_above_hull_meV_per_atom": 0, "magnetic_order": "none"}, "notes_on_the_results": {"notes": ["The highest energy at which Cs 5p holds most of the states is −5.18 eV, with no empty range between that and the next filled states.", "The rest of the states lies in shells that aren't named, such as most elements' outer s, or in no orbital, as between the atoms. At the conduction-band bottom it is so large that the named shells are a poor description. Most metals' empty p shells aren't projected on, so their neighbours' counts and shares take in part of that weight.", "The remaining notes are on the crystal's structure and ground state.", "The crystal's relaxation moved far from the starting structure."]}, "run_times": {"this_property": ["Our DFT code, r²SCAN single point with density of states (58 atoms, 45 k-points, 200-point k-mesh for the density of states): 9.3 min on 16 vCPUs (AMD EPYC)."]}}